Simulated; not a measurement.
{"formula": "Sr2FeRuO6", "space_group": "C2/m", "property": "band gap and magnetic moments under pressure", "method": {"name": "r²SCAN+U (U = 2.5 eV on Fe), from cells of slightly less and more volume with the shape and atoms relaxed, at 0 K", "program": "dft", "known_error": "In our tests of r²SCAN on nine mostly stiff crystals without moments, the gap's dE/d ln V was on average 1.0 eV from the measured one and its dE/dP 7 meV per GPa, though a soft crystal's error per GPa can be many times that, and those tests say nothing of a magnet's slopes."}, "notes": ["The remaining notes are on the crystal's structure and ground state.", "r²SCAN+U can choose the wrong magnetic order, or give one to a crystal that really has none."], "caution": "Some of these results are doubtful; see the notes after them.", "structure": {"cell": {"a": 9.604, "b": 5.537, "c": 5.577, "beta": 125.46}, "sites": [["Sr", "4i", 0.2498, 0, 0.7485], ["Fe", "2a", 0, 0, 0], ["Ru", "2d", 0, 0.5, 0.5], ["O", "4i", 0.2532, 0, 0.2094], ["O", "8j", 0.0226, 0.2526, 0.2765]], "relaxed_in": "r²SCAN+U (U = 2.5 eV on Fe)", "starting_structure": "a calculated one from the Alexandria database"}, "values": {"gap_slope_with_pressure_meV_per_GPa": null, "gap_slope_with_log_volume_eV": null, "least_direct_gap_slope_with_log_volume_eV": null, "log_moment_slope_with_log_volume": null, "hydrostatic_bulk_modulus_GPa": null}, "ground_state": {"method": "r²SCAN+U", "program": "dft", "energy_above_hull_meV_per_atom": 0, "band_gap_eV": 1.16, "magnetic_order": "antiferromagnetic"}, "notes_on_the_results": {"notes": ["Under pressure the cell has a strain that costs next to nothing, so no slope is given.", "Its elastic constants didn't settle whether the structure is mechanically stable, and these results are for it with its symmetry kept.", "The remaining notes are on the crystal's structure and ground state.", "In its magnetic order, a distortion strains the crystal by up to 0.2% and shifts atoms by up to 0.06 Å, which is averaged out in the structure that is given.", "The crystal has moments on Ru, which has no U, and in our tests on such compounds the gap in r²SCAN+U was typically a third of HSE06's.", "The ground state leaves out spin–orbit coupling, which is strong on Ru, and can change or remove the moments, and with them the order and any gap."]}, "run_times": {"this_property": ["r²SCAN+U relaxation in a fixed cell, 7 runs (20 atoms, 168 k-points, spin-polarised): from 91 s (2 steps) to 4.5 min (10 steps) on 16 vCPUs, summing to 22 min."]}}